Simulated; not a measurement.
{"material": "amorphous SiO₂/largely crystalline HfO₂ with an oxide layer of 75% Nb and 25% Li", "family": "dipole layers between amorphous silica and largely crystalline hafnia", "design": {"dopant": "Li", "codopant": "Nb", "share": 75}, "added_cations_1e14_per_cm2": {"Li": 1.81, "Nb": 5.44}, "method": "Learned potentials made this structure. NEP89 quenched the two films, and PET-MAD relaxed them, and then, with every mass set to 25 u, melted the middle of the stack at 5000 K, held it at 3200 K for 4.5 ps, cooled it to 1400 K in 9 ps and then to 100 K, and relaxed it. r²SCAN at 500 eV (PAW, Γ point, dipole correction) then relaxed it for up to 12 steps, towards 0.12 eV/Å. Atoms tagged 0 stayed where the potentials put them, and those tagged 2 moved as one body. The undoped stacks' and crystalline oxides' values were calculated beforehand in the DFT code, with the same PAW files. A threshold shift is the vacuum step of a blank, which is the same stack with a layer of HfO₂, less this stack's.", "check_against_measurements": "This method missed its check: for six elements, differences between mean shifts were 0.32 V off, where 0.25 was allowed and predicting no change gives 0.44. That supports a large change's direction, and not its size. The other quantities are unchecked. No measured shift was compared for Li. No measured shift was compared for Nb.", "limits": "There is no silicon channel, gate metal or fixed charge, and the layer was put at the interface by hand. The potentials have no explicit long-range electrostatics. PET-MAD's energies favour large dipoles more than r²SCAN's do, so it probably exaggerates differences between layers. The slab's free faces can set its gap. The melt's height is fixed by an assumed volume for each oxide, which the added thickness mostly repeats.", "note": "This is one small glass. Its step scatters from glass to glass by 0.6 to 1.2 V, depending on the layer, so only the mean of many is a prediction. A state's shares are as the DFT code divides it among the atoms, and another division would give other shares.", "zero_of_the_shifts": "The blank only adds HfO₂ to HfO₂, which should shift nothing, yet its vacuum step lies 0.26 ± 0.05 V from that of the stack with no layer, for an unknown cause. So the zero of these shifts is unsure by about that much, and those from the blank were mostly more negative than the measured ones.", "threshold_shift_of_all_cells_V": {"mean": -0.38, "standard_error": 0.066, "cells": 128, "mean_from_the_stack_with_no_layer": -0.116}, "r2SCAN": {"vacuum_step_hafnia_less_silica_eV": -1.791, "slab_gap_eV": 2.307, "highest_filled_state_shares": {"O": 0.94, "Si": 0.05, "Hf": 0.0, "Nb": 0.0, "Li": 0.01}, "lowest_empty_state_shares": {"O": 0.32, "Si": 0.0, "Hf": 0.06, "Nb": 0.62, "Li": 0.0}, "threshold_shift_V": 0.376, "largest_force_left_eV_per_angstrom": 0.647, "dopants": {"Li": {"effective_coordination_number": 2.37, "oxygen_bond_angstrom": 1.874, "share_of_its_oxygens_on_Si": 0.6, "share_of_its_oxygens_on_Hf": 0.4}, "Nb": {"effective_coordination_number": 4.66, "oxygen_bond_angstrom": 1.922, "share_of_its_oxygens_on_Si": 0.18, "share_of_its_oxygens_on_Hf": 0.82}}, "Si_O_Si_bridges": 43, "oxygens_on_one_Si": 10, "O_O_bonds": 0}, "structure_from_the_learned_potentials": {"cell_angstrom": [10.5, 10.5, 29.0], "elements": "O O O O O Si Si O Si Si Si O Si Si O O O Si O Si Si O O Si Si Si O O O O O Si O O O O O O O O Si O O O Si O O O O O O O O Si O O O Si Si O Si Si Si O Si O Si O O O O O Hf O O O Hf O Hf O O O O O O O Hf O O O Hf Hf O O O O Hf O O O O O O Hf Hf O Hf O Hf O O Hf O O Hf Hf O O Hf O Hf O Hf O Hf O Hf O O Hf O Hf O O Hf O O O O O O O Hf Hf O O O O Nb O Nb O O Nb O O Nb O O O O Nb O O Li Nb O Li", "tags": "101011000000111100101101001100010011001110100001010111001011010010110110211222221212112212212221212111111112222111222112211211122212121221211211111111111111111111111111", "positions_angstrom": [[9.848, 7.103, 10.246], [6.463, 9.793, 5.197], [8.413, 6.126, 12.135], [7.145, 3.904, 5.578], [3.569, 8.752, 11.962], [9.309, 0.737, 8.927], [5.062, 9.721, 6.035], [4.737, 3.018, 6.121], [2.286, 0.317, 6.115], [1.471, 7.931, 7.384], [6.609, 5.971, 8.47], [3.157, 4.156, 7.851], [3.371, 4.099, 14.923], [9.748, 5.795, 11.264], [1.377, 8.191, 8.995], [2.273, 7.162, 13.863], [5.326, 6.929, 8.096], [5.747, 4.28, 6.313], [1.767, 4.354, 14.822], [3.699, 2.698, 7.311], [0.149, 8.481, 9.997], [4.605, 3.503, 10.907], [3.79, 0.089, 5.479], [4.558, 4.588, 12.131], [8.681, 3.822, 6.146], [6.807, 9.943, 8.464], [0.36, 0.084, 13.576], [6.325, 7.628, 11.964], [4.597, 8.189, 5.925], [6.177, 4.528, 7.864], [0.676, 4.201, 8.49], [3.883, 2.256, 10.084], [8.748, 3.639, 7.766], [8.982, 10.395, 5.258], [0.344, 5.605, 12.426], [6.774, 5.924, 10.047], [1.889, 9.407, 6.826], [8.011, 6.479, 7.75], [9.779, 2.09, 9.67], [7.672, 0.756, 8.903], [2.154, 4.282, 9.145], [4.516, 2.015, 8.53], [3.896, 3.871, 13.395], [9.978, 0.842, 7.474], [9.97, 1.032, 5.858], [5.452, 10.163, 7.574], [8.366, 7.775, 5.435], [2.369, 2.808, 9.9], [2.732, 6.909, 7.132], [0.702, 8.838, 11.493], [0.962, 0.732, 5.251], [10.005, 7.798, 14.005], [3.866, 0.853, 10.947], [3.635, 7.45, 12.99], [9.45, 2.54, 5.499], [2.49, 1.681, 6.988], [8.255, 9.431, 12.016], [7.912, 9.303, 5.776], [6.738, 9.119, 11.488], [6.558, 9.155, 9.862], [9.066, 6.73, 6.49], [6.9, 6.14, 11.642], [4.341, 6.862, 6.786], [4.889, 5.607, 5.881], [4.117, 10.334, 12.209], [9.337, 5.275, 5.808], [9.781, 3.613, 9.044], [4.186, 4.238, 18.182], [0.046, 7.358, 6.82], [2.354, 5.563, 9.992], [9.389, 4.537, 10.316], [7.828, 9.237, 7.41], [9.585, 9.456, 22.263], [3.975, 2.842, 15.759], [4.12, 5.812, 20.159], [0.197, 0.706, 21.983], [6.916, 7.705, 23.354], [5.765, 2.456, 23.793], [4.325, 2.454, 22.274], [2.957, 9.447, 23.736], [1.06, 0.268, 18.849], [0.512, 5.956, 23.799], [5.745, 0.71, 15.159], [5.765, 5.959, 23.793], [6.757, 9.474, 19.819], [6.759, 5.933, 20.105], [6.917, 4.206, 23.359], [2.955, 5.95, 23.747], [9.026, 7.738, 18.086], [0.198, 4.204, 21.986], [9.582, 2.456, 22.266], [3.678, 0.815, 15.592], [2.92, 0.704, 21.788], [5.445, 4.204, 21.977], [2.956, 2.446, 23.752], [6.773, 9.29, 16.575], [9.583, 5.956, 22.262], [4.048, 9.664, 19.816], [0.513, 2.453, 23.803], [3.923, 6.147, 12.029], [7.181, 2.625, 16.602], [1.434, 5.083, 18.705], [9.027, 0.693, 18.071], [0.062, 0.579, 15.467], [0.658, 5.965, 14.378], [4.133, 2.444, 20.092], [7.828, 7.716, 19.708], [5.446, 7.702, 21.968], [4.328, 5.952, 22.273], [2.922, 7.692, 21.787], [8.204, 2.46, 23.731], [5.538, 2.677, 18.039], [1.624, 2.552, 19.509], [9.403, 4.084, 18.194], [1.665, 7.701, 23.372], [1.663, 4.201, 23.379], [8.173, 4.206, 21.774], [6.353, 0.706, 18.107], [10.434, 2.214, 18.501], [8.172, 0.71, 21.774], [6.914, 0.706, 23.356], [0.998, 7.828, 18.726], [2.934, 0.833, 19.565], [8.204, 9.456, 23.724], [2.832, 4.184, 19.691], [10.103, 2.426, 16.384], [7.788, 0.7, 19.696], [2.92, 4.194, 21.795], [0.514, 9.454, 23.8], [4.33, 9.452, 22.265], [0.025, 9.452, 16.543], [1.665, 0.702, 23.374], [9.3, 9.453, 20.09], [0.201, 7.706, 21.978], [8.004, 4.31, 19.682], [5.765, 9.456, 23.786], [8.205, 5.96, 23.726], [1.827, 1.071, 16.039], [8.175, 7.704, 21.771], [6.202, 7.578, 18.379], [9.348, 5.978, 19.987], [5.443, 0.706, 21.972], [5.252, 9.406, 18.178], [10.461, 6.116, 18.015], [3.987, 1.076, 17.814], [1.528, 6.857, 16.242], [9.303, 2.389, 20.137], [8.582, 0.42, 14.928], [5.296, 5.896, 18.689], [3.975, 5.504, 15.534], [7.235, 0.534, 16.171], [6.809, 2.59, 19.641], [9.773, 5.484, 16.057], [9.951, 9.161, 12.856], [6.111, 4.976, 12.412], [5.751, 10.143, 12.246], [10.426, 9.227, 18.406], [4.567, 7.764, 14.286], [6.629, 4.612, 18.029], [8.736, 3.671, 14.296], [3.969, 9.253, 16.394], [3.334, 7.264, 15.932], [9.806, 9.804, 9.557], [3.978, 6.999, 17.682], [5.621, 9.094, 14.993], [8.765, 3.754, 16.005], [3.548, 0.332, 13.624], [3.155, 7.07, 10.259]]}, "structure_after_r2SCAN": {"cell_angstrom": [10.5, 10.5, 29.0], "elements": "O O O O O Si Si O Si Si Si O Si Si O O O Si O Si Si O O Si Si Si O O O O O Si O O O O O O O O Si O O O Si O O O O O O O O Si O O O Si Si O Si Si Si O Si O Si O O O O O Hf O O O Hf O Hf O O O O O O O Hf O O O Hf Hf O O O O Hf O O O O O O Hf Hf O Hf O Hf O O Hf O O Hf Hf O O Hf O Hf O Hf O Hf O Hf O O Hf O Hf O O Hf O O O O O O O Hf Hf O O O O Nb O Nb O O Nb O O Nb O O O O Nb O O Li Nb O Li", "tags": "101011000000111100101101001100010011001110100001010111001011010010110110211222221212112212212221212111111112222111222112211211122212121221211211111111111111111111111111", "positions_angstrom": [[9.876, 7.111, 10.136], [6.463, 9.793, 5.197], [8.481, 6.205, 12.076], [7.145, 3.904, 5.578], [3.591, 8.847, 11.767], [9.293, 0.751, 8.916], [5.062, 9.721, 6.035], [4.737, 3.018, 6.121], [2.286, 0.317, 6.115], [1.471, 7.931, 7.384], [6.609, 5.971, 8.47], [3.157, 4.156, 7.851], [3.462, 4.228, 14.741], [9.786, 5.842, 11.182], [1.399, 8.235, 9.0], [2.413, 7.288, 13.706], [5.326, 6.929, 8.096], [5.747, 4.28, 6.313], [1.864, 4.5, 14.738], [3.699, 2.698, 7.311], [0.133, 8.524, 9.985], [4.699, 3.61, 10.765], [3.79, 0.089, 5.479], [4.621, 4.693, 11.978], [8.681, 3.822, 6.146], [6.807, 9.943, 8.464], [0.633, 0.223, 13.495], [6.399, 7.682, 11.955], [4.597, 8.189, 5.925], [6.177, 4.528, 7.864], [0.676, 4.201, 8.49], [3.926, 2.337, 10.056], [8.748, 3.639, 7.766], [8.982, 10.395, 5.258], [0.416, 5.676, 12.315], [6.792, 5.953, 10.041], [1.889, 9.407, 6.826], [8.011, 6.479, 7.75], [9.776, 2.096, 9.668], [7.656, 0.771, 8.89], [2.151, 4.31, 9.136], [4.516, 2.015, 8.53], [3.859, 3.988, 13.184], [9.978, 0.842, 7.474], [9.97, 1.032, 5.858], [5.452, 10.163, 7.574], [8.366, 7.775, 5.435], [2.401, 2.866, 9.932], [2.732, 6.909, 7.132], [0.605, 8.916, 11.488], [0.962, 0.732, 5.251], [10.093, 7.937, 13.948], [3.945, 0.956, 10.929], [3.727, 7.544, 12.773], [9.45, 2.54, 5.499], [2.49, 1.681, 6.988], [8.285, 9.546, 11.937], [7.912, 9.303, 5.776], [6.784, 9.166, 11.46], [6.529, 9.173, 9.855], [9.066, 6.73, 6.49], [6.962, 6.193, 11.626], [4.341, 6.862, 6.786], [4.889, 5.607, 5.881], [4.131, 10.393, 12.129], [9.337, 5.275, 5.808], [9.781, 3.614, 9.038], [4.928, 4.292, 17.784], [0.046, 7.358, 6.82], [2.32, 5.611, 9.953], [9.387, 4.547, 10.302], [7.828, 9.237, 7.41], [10.152, 9.502, 21.858], [4.031, 2.924, 15.508], [4.778, 5.889, 19.723], [0.764, 0.753, 21.579], [7.483, 7.752, 22.949], [6.332, 2.502, 23.389], [4.892, 2.5, 21.869], [3.524, 9.494, 23.331], [1.572, 0.316, 18.684], [1.079, 6.003, 23.394], [5.793, 0.847, 14.845], [6.332, 6.006, 23.389], [7.298, 9.457, 19.441], [7.344, 5.903, 19.678], [7.484, 4.253, 22.954], [3.522, 5.997, 23.342], [9.639, 7.818, 17.731], [0.765, 4.251, 21.582], [10.149, 2.503, 21.861], [3.704, 0.934, 15.479], [3.486, 0.751, 21.384], [6.012, 4.25, 21.573], [3.523, 2.493, 23.348], [6.823, 9.304, 16.007], [10.15, 6.003, 21.857], [4.574, 9.712, 19.461], [1.08, 2.5, 23.398], [4.02, 6.252, 11.827], [7.365, 2.525, 16.281], [2.127, 5.278, 18.404], [9.639, 0.691, 17.594], [0.204, 0.71, 15.332], [0.79, 6.126, 14.22], [4.723, 2.471, 19.705], [8.428, 7.757, 19.324], [6.013, 7.749, 21.563], [4.895, 5.999, 21.868], [3.489, 7.738, 21.383], [8.771, 2.506, 23.326], [5.955, 2.519, 17.788], [2.282, 2.667, 18.895], [10.154, 4.158, 17.906], [2.232, 7.748, 22.968], [2.23, 4.248, 22.974], [8.74, 4.252, 21.37], [6.866, 0.575, 17.723], [11.064, 2.274, 17.953], [8.739, 0.757, 21.369], [7.48, 0.753, 22.952], [1.589, 7.912, 18.511], [3.426, 0.859, 19.258], [8.771, 9.503, 23.319], [3.474, 4.268, 19.27], [10.115, 2.607, 15.931], [8.391, 0.673, 19.247], [3.487, 4.24, 21.39], [1.081, 9.5, 23.396], [4.896, 9.499, 21.86], [0.646, 9.483, 16.21], [2.232, 0.748, 22.97], [9.826, 9.52, 19.708], [0.768, 7.753, 21.574], [8.668, 4.289, 19.285], [6.332, 9.502, 23.382], [8.772, 6.006, 23.321], [1.871, 1.413, 16.191], [8.742, 7.75, 21.367], [6.925, 7.582, 17.93], [9.923, 6.033, 19.641], [6.01, 0.752, 21.567], [5.692, 9.223, 17.81], [11.052, 6.19, 17.707], [4.449, 1.137, 17.487], [1.823, 6.948, 16.086], [9.931, 2.381, 19.688], [8.828, 0.155, 14.567], [5.971, 5.935, 18.252], [4.16, 5.599, 15.336], [7.352, 0.562, 15.701], [7.419, 2.602, 19.191], [10.056, 5.647, 15.862], [9.946, 9.385, 12.92], [6.15, 5.042, 12.388], [5.763, 10.146, 12.266], [11.036, 9.281, 18.063], [4.7, 7.877, 14.043], [7.544, 4.801, 17.472], [8.404, 4.193, 14.241], [4.04, 9.362, 16.194], [3.605, 7.412, 15.689], [9.774, 9.808, 9.502], [4.673, 7.208, 17.339], [5.713, 9.356, 14.36], [8.829, 4.069, 15.896], [3.538, 0.34, 13.553], [3.023, 7.196, 10.018]]}, "run_times": ["melt and quench of 2 cells with the learned potential PET-MAD, 64 runs (168 atoms): 2,368 to 6,025 s each on 4 vCPUs (AMD EPYC, Intel Xeon).", "r²SCAN relaxation, 128 runs (168 atoms): 86 to 1,017 s each on 16 vCPUs (AMD EPYC, Intel Xeon).", "HSE06 single point, 4 runs (168 atoms): 381 to 480 s each on 16 vCPUs (AMD EPYC)."]}